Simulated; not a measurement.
{"formula": "Nb2VCo9", "space_group": "P4/mmm", "property": "Bader charges", "method": {"name": "r²SCAN, with Bader's analysis of the density", "program": "our DFT code", "known_error": "In our tests on over 100 crystals, our DFT code's and VASP's mean charges of an element differed by 0.01 e in the median, and by about 0.3 e at most, in perchlorates, where our DFT code's match a calculation with all the electrons."}, "notes": ["Sites are numbered by element in the order of the structure's list, and are given only where an element's atoms differ by 0.05 e or more.", "A Bader charge is not an oxidation state: in a salt it's usually smaller, and in an alloy it also counts how the atoms share the space.", "Our own script averages the atoms' charges, and gives any maximum of the density on a bond between two like atoms of a non-metal or metalloid to those atoms.", "Electrons between the atoms, as in an electride, count as an atom's unless the density has a maximum there.", "The remaining notes are on the crystal's structure and ground state.", "r²SCAN puts the magnetic metals Cr, Fe and Co too low in energy beside many of their compounds, so one that has been made can seem unstable, most of all where that element is among its competing phases.", "r²SCAN can give a metal moments that are too large, or that the real one lacks, and can choose the wrong order."], "values": {"mean_charges_e": {"Nb": 1.2, "V": 1.09, "Co": -0.39}, "charges_of_unlike_sites_e": {"Co1": -0.31, "Co2": -0.41, "Co3": -0.41, "Co4": -0.39}, "mean_basin_volumes_Å3": {"Nb": 12.0, "V": 9.0, "Co": 11.7}}, "structure": {"cell": {"a": 3.6, "c": 10.694}, "sites": [["Nb", "2g", 0, 0, 0.3319], ["V", "1a", 0, 0, 0], ["Co", "1c", 0.5, 0.5, 0], ["Co", "2e", 0, 0.5, 0.5], ["Co", "2h", 0.5, 0.5, 0.3287], ["Co", "4i", 0, 0.5, 0.1567]], "relaxed_in": "r²SCAN", "starting_structure": "a calculated one from the Alexandria database"}, "ground_state": {"method": "r²SCAN", "program": "our DFT code", "energy_above_hull_meV_per_atom": 52, "magnetic_order": "ferrimagnetic"}, "run_times": {"this_property": ["Our DFT code, r²SCAN single point with Bader charges (12 atoms, 600 k-points, spin-polarised): 38 s on 16 vCPUs (AMD EPYC)."]}}